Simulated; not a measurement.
{"formula": "Rb2NaTmCl6", "space_group": "Fm-3m", "property": "lattice thermal conductivity", "of": {"temperature_K": 300}, "method": {"name": "harmonic phonons by finite displacements in r²SCAN+rVV10", "program": "Our DFT code for the forces and phonopy 4.13 for the interpolation, with our own scripts for the force constants and sums", "known_error": "In our tests of r²SCAN, 11 of 136 crystals with a measured structure had an imaginary mode, and in 7 crystals whose lowest mode was at 20i to 73i cm⁻¹, VASP's lay within 9 cm⁻¹ of it."}, "notes": ["Our tests of these vibrations against measurement had no crystal with a partly filled 4f shell in the core.", "The remaining notes are on the crystal's structure and ground state.", "A real form can lie above another if it is made at high pressure or temperature. DFT can also misrank two forms, as r²SCAN puts rutile above anatase, and hcp Co above bcc.", "Tm is calculated as trivalent, with its 4f electrons held in the core, so their moment and levels are left out. Its PAW file is pslibrary's, regenerated with an added f projector that was set by agreement with VASP.", "Tm's empty 4f level may really lie below the conduction band, and narrow the gap.", "The gap in r²SCAN+rVV10 is usually too narrow, unless a real 4f level lies inside it."], "caution": "Some of these results are doubtful; see the notes after them.", "values": {"conductivity_W_per_m_K": null}, "structure": {"cell": {"a": 10.459}, "sites": [["Rb", "8c", 0.25, 0.25, 0.25], ["Na", "4a", 0, 0, 0], ["Tm", "4b", 0.5, 0.5, 0.5], ["Cl", "24e", 0.2546, 0, 0]], "relaxed_in": "r²SCAN+rVV10", "starting_structure": "a measured one from the Crystallography Open Database"}, "ground_state": {"method": "r²SCAN+rVV10", "program": "our DFT code", "energy_above_hull_meV_per_atom": 11, "magnetic_order_without_4f_moments": "none"}, "notes_on_the_results": {"notes": ["No conductivity was calculated, since the Boltzmann equation needs every phonon to be real.", "There are imaginary modes at 4 of the 6 wavevectors that were calculated. The lowest calculated mode is 47i cm⁻¹ at Γ. It has 100% of its kinetic energy on Cl. Cl moves furthest. So the crystal would distort at 0 K, unless zero-point motion prevents it. Heat can make such a structure stable, which harmonic phonons can't show.", "The remaining notes are on the crystal's structure and ground state.", "The crystal's relaxation began in space group I4/mmm with 10 atoms in the primitive cell, and ended within 0.03 Å of the higher symmetry of space group Fm-3m.", "The crystal lies 11 meV per atom above another structure of this formula, one from Alexandria in space group P2_1/c."]}, "run_times": {"this_property": ["Our DFT code, r²SCAN+rVV10 single point, 5 runs (10 atoms, 4×4×4 k-mesh): 9 to 23 s each on 4 vCPUs (AMD EPYC), summing to 91 s.", "Our DFT code, r²SCAN+rVV10 single point, 20 runs: from 12 s (20 atoms, 32 k-points) to 31 s (40 atoms, 16 k-points) on 16 vCPUs (AMD EPYC), summing to 6.9 min.", "Our DFT code, r²SCAN DFPT permittivity and Born charges with their ground state (10 atoms, 3×3×3 k-mesh, 4×4×4 k-mesh for the field's response in a reduced basis, 8×8×8 k-mesh for the sum of the electric susceptibility): 1.7 min on 4 vCPUs (AMD EPYC).", "phonopy, phonon spectrum and thermal properties from given force constants (10 atoms): 2 s on 4 vCPUs (Intel Xeon).", "phonopy, phonon density of states from given force constants (10 atoms): 2 s on 4 vCPUs (Intel Xeon).", "Together these used 2.1 vCPU-hours."]}}